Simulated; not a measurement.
{"formula": "CaY2PtO6", "space_group": "P2_1/c", "property": "refractive index and optical absorption", "method": {"name": "r²SCAN by independent particles, moved to HSE06's gap, without excitons, local fields, phonons or spin–orbit coupling", "program": "dft", "known_error": "In our tests on 54 crystals with direct gaps over 1.2 eV, it missed the refractive index measured below the gap by 3% on average, while Abbe numbers were about a quarter too high, and absorption near the edge was often only half the measured."}, "notes": ["If p, d or f levels of Pt form a band edge, spin–orbit coupling mixes them, which can brighten a weak or forbidden transition, though not one that parity forbids, and can shrink the spread between polarisations.", "If this gap lies between the filled and the empty d levels of Pt, excitations within that shell can absorb light far below it.", "The onsets share the error of HSE06's gap. We have no test on such crystals, and in our tests on nine compounds of Pd, Pt or Ir without moments, none an oxide, fluoride or chloride, HSE06 missed the measured gap by 0.3 eV on average, either way.", "Coordinates of k are in the reciprocal axes of the conventional cell.", "The remaining notes are on the crystal's structure and ground state.", "In our tests on compounds of Rh, Ir, Pd, Pt or Au with oxygen or a halogen, the gap in r²SCAN was typically 30 to 50% narrower than HSE06's, which may itself be too wide."], "caution": "Some of these results are doubtful; see the notes after them.", "structure": {"cell": {"a": 5.464, "b": 5.833, "c": 9.645, "beta": 124.56}, "sites": [["Ca", "2a", 0, 0, 0], ["Y", "4e", 0.2663, 0.0662, 0.7436], ["Pt", "2d", 0.5, 0, 0.5], ["O", "4e", 0.1279, 0.0734, 0.2694], ["O", "4e", 0.2555, 0.6775, 0.0589], ["O", "4e", 0.4121, 0.2095, 0.0812]], "relaxed_in": "r²SCAN", "starting_structure": "a guess, made by putting other elements into a known structure and scaling its cell"}, "values": {"refractive_index_at_long_wavelengths": 2.1, "electronic_permittivity": 4.4, "refractive_index_at_589_nm": 2.15, "refractive_index_at_589_nm_by_polarisation": {"perpendicular to the ab plane": 2.12, "along a": 2.15, "along b": 2.17}, "birefringence_at_long_wavelengths": 0.051, "birefringence_at_589_nm": 0.053, "abbe_number": 31, "onset_of_direct_absorption_at_1_per_μm_eV": 4.13, "onset_above_band_gap_eV": 0.16, "onset_of_direct_absorption_at_10_per_μm_eV": 4.68, "direct_absorption_at_589_nm_per_μm": 0, "efficiency_of_an_ideal_solar_cell_0.5_μm_thick_by_direct_absorption_percent": 0.0}, "ground_state": {"method": "r²SCAN", "program": "dft", "energy_above_hull_meV_per_atom": 67, "magnetic_order": "none"}, "notes_on_the_results": {"notes": ["Every transition is moved up by 1.32 eV, which makes the least direct gap 4.07 eV, as in HSE06. The band gap in HSE06 is 3.98 eV, and without phonons nothing is absorbed between the two.", "The transition across r²SCAN's least direct gap, at the zone-boundary point k = (0.5, 0.5, −0.5), is forbidden or nearly so: its Kane energy 2|p|²/m is under 0.01 eV. The first transition at that point whose mean Kane energy is 1 eV or more lies 1.51 eV higher.", "Some polarisation reaches 1 per μm at 4.11 eV, and at 4.27 eV all of them do, a spread of 0.17 eV. The first polarisation lies at 24° from c and the last at 8° from a, 88° apart.", "Up to 11 eV, the mean ε₂, smoothed, has peaks of 1.1 at 4.8 eV, 6.0 at 6.7 eV and 6.9 at 8.2 eV.", "Spin–orbit coupling, which is left out, narrows the least direct gap by 0.08 eV, and may move the onsets by as much."]}, "run_times": {"this_property": ["HSE06 single point with band energies (20 atoms, 36 k-points, bands at 6 k-points): 84 s on 16 vCPUs (AMD EPYC).", "r²SCAN single point with independent-particle optics, 2 runs (20 atoms, 72 k-points): 28 s (1 k-point for the optics, 71 empty bands) and 10 min (97 empty bands) on 4 vCPUs (AMD EPYC).", "Together these used 65 vCPU-minutes."]}}